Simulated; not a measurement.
{"material": "amorphous As₃₁Ge₂₄Se₃₇Te₈", "family": "infrared chalcogenide glasses", "design": {"base": "Se", "second": "As", "second_percent": 31, "third": "Ge", "third_percent": 24, "fourth": "Te", "fourth_percent": 8}, "nominal_atomic_percent": {"As": 31.0, "Ge": 24.0, "Se": 37.0, "Te": 8.0}, "method": "One cell of this glass, which learned potentials quenched from the melt and DFT then relaxed. One cell's values scatter about the glass's. The melts were cooled under a load, which was chosen to bring six trial glasses near their measured densities. So fast a quench leaves more disorder than a real glass has, and the composition may really crystallise or unmix. VASP then calculated the cells in r²SCAN+rVV10 at one k-point, without spin. A cell counts as relaxed if no force is over 0.15 eV/Å. A learned potential proposes how the ions follow a strain or a field, and directions in which it slides are pinned. That can leave one cell's modulus a fifth too high. The moduli are Voigt's averages, an upper bound. Neighbours are counted within 0.4 Å of the sum of their covalent radii but not across four-membered rings, and their means are over the atoms. The mean bond length averages each kind of bond's median. The formation energy is from the elements' crystals and molecules, whose runs had their own cutoff and k-meshes, with no correction. The electrons' responses are plain r²SCAN's. The spectrum is of independent electrons on a finer mesh, with the empty bands raised by HSE06's shift. Tauc's line is fitted where α is 100,000 to 400,000 per cm. The index is at 1550 nm, from that spectrum alone. The index leaves out the defects' absorption, below the Tauc gap or under 0.25 eV in r²SCAN. A nearly gapless cell's index can be a fifth from the others'.", "check_against_measurements": {"summary": "Against measurements on chalcogenide films and glasses, this method's mean error, and its root-mean-square error in a change, were: density 3% low and 4% (32 cases, and 1 with no value); Young's modulus 14% low and 20% (32 cases); index 7% high and 11% (18 cases); dielectric constant κ 4% high and 24% (8 cases, and 2 with no value); Tauc gap 22% low and 29% (27 cases). Over amorphous materials of all sorts, they were 1% high and 2% for 50 bond lengths, and 1% high and 13% for 53 coordination numbers. Between like materials the Tauc gap did no better than predicting no change. There were too few cases to judge dielectric constant κ. No formation energy or thermal conductivity was compared.", "properties": {"density": {"bar": "met", "least_change_taken_as_resolved": "10%"}, "Young's modulus": {"bar": "missed, with an error in a change of 20%, against a bar of 13% and 44% for predicting no change", "least_change_taken_as_resolved": "22%"}, "refractive index": {"bar": "missed, with an error in a change of 11%, against a bar of 3.5% and 22% for predicting no change", "least_change_taken_as_resolved": "13%"}, "mean bond length": {"bar": "missed, with an error in a change of 2.7% among films, against a bar of 2% and 22% for predicting no change", "least_change_taken_as_resolved": "4%"}, "mean coordination number": {"bar": "missed, with an error in a change of 13% (15% among films), against a bar of 10% and 69% for predicting no change", "least_change_taken_as_resolved": "17%"}}, "failed": {"Tauc gap, between like materials": "an error in a change of 29%, against a bar of 9% and 24% for predicting no change"}}, "atoms_in_the_cell": {"As": 30, "Ge": 23, "Se": 36, "Te": 8}, "density_g_per_cm3": 4.742, "youngs_modulus_gpa": 23.405, "mean_coordination": 2.804, "mean_bond_length_angstrom": 2.468, "formation_energy_ev_per_atom": -0.055, "refractive_index": 3.394, "tauc_gap_ev": 0.983, "bulk_modulus_gpa": 17.856, "shear_modulus_gpa": 9.132, "hse06_gap_between_levels_at_gamma_ev": 0.857, "failures": ["It gave no response to a field. The electrons didn't reach self-consistency."], "structure_from_the_learned_potential": {"cubic_cell_side_angstrom": 13.987, "positions_angstrom": {"As": [[10.776, 4.966, 9.245], [9.725, 7.231, 8.949], [8.24, 7.602, 10.989], [1.339, 13.9, 12.339], [5.443, 4.257, 4.431], [12.033, 1.466, 11.438], [3.456, 10.594, 5.666], [7.87, 6.246, 7.608], [12.591, 11.588, 12.998], [9.062, 4.138, 6.27], [0.474, 2.079, 11.506], [10.911, 11.34, 9.584], [8.935, 10.994, 3.458], [10.356, 10.943, 1.361], [12.597, 5.833, 10.726], [0.147, 11.752, 0.984], [12.469, 4.968, 7.343], [6.14, 0.661, 9.313], [10.287, 5.319, 1.278], [11.042, 5.06, 5.307], [2.136, 12.858, 8.5], [3.657, 10.299, 2.028], [12.422, 13.483, 9.982], [6.171, 9.651, 13.611], [0.156, 12.139, 11.096], [13.696, 3.318, 0.189], [6.044, 9.514, 2.111], [0.462, 6.851, 9.331], [8.805, 3.472, 2.106], [4.146, 11.122, 13.706]], "Ge": [[4.533, 13.953, 4.431], [1.634, 4.797, 3.733], [7.927, 4.544, 4.169], [2.997, 7.934, 13.386], [8.372, 1.113, 12.679], [13.27, 0.764, 7.966], [9.903, 9.126, 12.074], [11.878, 13.941, 13.414], [4.492, 1.03, 13.023], [10.784, 12.926, 6.347], [6.216, 8.163, 8.096], [4.205, 0.051, 7.815], [13.964, 5.5, 12.945], [8.331, 7.873, 5.811], [12.448, 4.359, 2.088], [3.296, 7.074, 6.056], [1.932, 2.966, 1.34], [5.6, 2.927, 10.252], [0.672, 13.242, 6.588], [12.21, 8.085, 11.729], [10.847, 7.269, 3.71], [8.142, 3.569, 12.832], [5.44, 3.148, 6.704]], "Se": [[6.493, 13.945, 13.632], [13.029, 7.475, 13.904], [9.806, 0.41, 0.466], [2.781, 10.638, 8.002], [6.945, 9.405, 10.029], [3.851, 7.649, 8.304], [13.715, 6.128, 3.163], [7.251, 1.786, 7.512], [8.273, 6.942, 3.566], [3.482, 13.662, 11.329], [1.901, 8.702, 5.084], [4.511, 4.249, 8.598], [2.186, 6.011, 12.194], [3.136, 4.974, 1.863], [6.656, 9.53, 6.137], [13.136, 7.251, 7.377], [5.297, 6.628, 4.806], [5.303, 7.45, 13.178], [2.167, 4.99, 6.044], [9.55, 8.838, 0.441], [5.468, 12.645, 6.34], [9.499, 11.447, 11.529], [1.281, 2.457, 3.583], [6.863, 11.758, 2.456], [13.977, 8.992, 10.354], [4.326, 3.236, 12.245], [6.986, 4.381, 0.757], [3.54, 1.686, 6.136], [11.097, 1.226, 7.133], [7.469, 4.346, 10.689], [9.037, 0.586, 10.577], [10.37, 4.511, 12.98], [3.315, 1.026, 1.103], [2.596, 10.011, 12.295], [2.426, 8.278, 1.691], [10.535, 8.722, 5.689]], "Te": [[13.339, 0.243, 1.563], [11.715, 2.824, 4.061], [12.599, 10.264, 2.543], [9.803, 13.416, 3.992], [0.843, 2.575, 8.961], [2.081, 12.515, 4.363], [9.019, 11.873, 7.911], [12.884, 11.344, 6.657]]}}, "structure_relaxed_by_dft": {"cubic_cell_side_angstrom": 13.967, "positions_angstrom": {"As": [[10.752, 4.938, 9.262], [9.764, 7.229, 8.924], [8.257, 7.602, 10.944], [1.35, 13.766, 12.333], [5.437, 4.332, 4.445], [11.995, 1.459, 11.58], [3.462, 10.539, 5.819], [7.852, 6.236, 7.621], [12.583, 11.532, 13.028], [9.066, 4.11, 6.29], [0.471, 2.006, 11.613], [10.966, 11.398, 9.626], [8.91, 10.933, 3.498], [10.363, 10.918, 1.403], [12.627, 5.796, 10.718], [0.203, 11.673, 1.008], [12.463, 4.881, 7.358], [6.032, 0.759, 9.302], [10.272, 5.242, 1.358], [11.064, 4.965, 5.294], [1.858, 13.159, 8.241], [3.78, 10.088, 1.976], [12.346, 13.539, 10.037], [6.241, 9.506, 13.397], [0.092, 12.106, 11.057], [13.681, 3.254, 0.18], [6.165, 9.291, 1.92], [0.535, 6.793, 9.342], [8.815, 3.375, 2.229], [4.221, 10.985, 13.632]], "Ge": [[4.792, 13.865, 4.518], [1.658, 4.734, 3.676], [7.926, 4.594, 4.211], [3.002, 7.832, 13.302], [8.355, 1.113, 12.66], [13.139, 0.85, 7.972], [9.929, 9.111, 12.076], [11.838, 13.874, 13.512], [4.489, 0.917, 12.943], [10.663, 13.071, 6.375], [6.218, 8.2, 7.994], [4.105, 0.108, 7.812], [13.936, 5.458, 12.937], [8.41, 7.875, 5.813], [12.463, 4.27, 2.1], [3.264, 7.139, 5.951], [1.947, 2.854, 1.306], [5.523, 3.009, 10.225], [0.604, 13.796, 6.093], [12.222, 8.07, 11.671], [10.925, 7.227, 3.74], [8.06, 3.548, 12.874], [5.389, 3.243, 6.714]], "Se": [[6.491, 13.799, 13.485], [13.008, 7.437, 13.88], [9.725, 0.382, 0.52], [2.422, 10.888, 8.005], [6.945, 9.408, 9.971], [3.797, 7.896, 8.158], [13.712, 6.077, 3.156], [7.196, 1.882, 7.505], [8.341, 6.96, 3.562], [3.463, 13.567, 11.235], [1.831, 8.741, 5.025], [4.455, 4.386, 8.589], [2.181, 5.899, 12.139], [3.129, 4.898, 1.782], [6.782, 9.576, 6.023], [13.175, 7.147, 7.366], [5.333, 6.715, 4.787], [5.306, 7.32, 13.029], [2.235, 4.994, 5.969], [9.541, 8.825, 0.475], [5.458, 12.548, 6.548], [9.531, 11.421, 11.585], [1.299, 2.392, 3.557], [6.851, 11.571, 2.401], [0.02, 8.978, 10.298], [4.319, 3.166, 12.288], [6.946, 4.25, 0.891], [3.605, 1.711, 6.06], [10.881, 1.378, 7.208], [7.37, 4.425, 10.763], [9.065, 0.7, 10.557], [10.287, 4.515, 13.014], [3.3, 0.894, 1.046], [2.622, 9.944, 12.254], [2.448, 8.143, 1.623], [10.63, 8.677, 5.74]], "Te": [[13.317, 0.11, 1.695], [11.726, 2.73, 4.088], [12.588, 10.223, 2.602], [9.544, 13.426, 4.038], [0.529, 2.883, 9.145], [2.406, 12.393, 4.279], [9.029, 11.846, 7.979], [12.897, 11.733, 6.57]]}}, "run_times": ["melt and quench on a learned NEP in LAMMPS, and an anneal on PET-MAD-S 1.6, 6 runs (97 to 103 atoms): 934 to 1,550 s each on 4 vCPUs (AMD EPYC).", "r²SCAN+rVV10 relaxation in VASP, 6 runs (97 to 103 atoms): 401 to 1,738 s each on 16 vCPUs (AMD EPYC, Intel Xeon).", "r²SCAN response to a field in VASP, with no result: 6,370 s on 16 vCPUs (AMD EPYC).", "r²SCAN+rVV10 elastic constants in VASP, 6 runs (97 to 103 atoms): 598 to 1,075 s each on 16 vCPUs (AMD EPYC, Intel Xeon).", "HSE06 levels in VASP, 4 runs (97 to 103 atoms): 198 to 289 s each on 16 vCPUs (AMD EPYC, Intel Xeon).", "r²SCAN optical spectrum in VASP, 4 runs (97 to 103 atoms): 414 to 701 s each on 16 vCPUs (AMD EPYC, Intel Xeon).", "r²SCAN response to a field in VASP, 3 runs (97 to 103 atoms): 1,223 to 2,360 s each on 16 vCPUs (AMD EPYC, Intel Xeon).", "r²SCAN+rVV10 force constants in VASP, 3 runs (97 to 103 atoms): 558 to 725 s each on 16 vCPUs (AMD EPYC)."]}